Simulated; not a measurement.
{"formula": "Rb2ZnBr4", "space_group": "Pnma", "property": "band gap under pressure", "method": {"name": "r²SCAN+rVV10, from cells of slightly less and more volume with the shape and atoms relaxed, at 0 K", "program": "dft", "known_error": "In our tests of r²SCAN on nine mostly stiff crystals without moments, the gap's dE/d ln V was on average 1.0 eV from the measured one and its dE/dP 7 meV per GPa, though a soft crystal's error per GPa can be many times that."}, "notes": ["The remaining notes are on the crystal's structure and ground state.", "The gap of a halide in r²SCAN+rVV10 is typically 25 to 35% too narrow, by our tests."], "caution": "Some of these results are doubtful; see the notes after them.", "values": {"gap_slope_with_pressure_meV_per_GPa": 34.8, "gap_slope_with_log_volume_eV": -0.5, "least_direct_gap_slope_with_log_volume_eV": -0.5, "hydrostatic_bulk_modulus_GPa": 14.4}, "structure": {"cell": {"a": 9.66, "b": 7.488, "c": 13.178}, "sites": [["Rb", "4c", 0.0207, 0.25, 0.1707], ["Rb", "4c", 0.3778, 0.25, 0.9163], ["Zn", "4c", 0.2741, 0.25, 0.5763], ["Br", "4c", 0.0205, 0.25, 0.9082], ["Br", "4c", 0.1849, 0.25, 0.4055], ["Br", "8d", 0.1746, 0.5079, 0.6548]], "relaxed_in": "r²SCAN+rVV10", "starting_structure": "a calculated one from the Materials Project"}, "ground_state": {"method": "r²SCAN+rVV10", "program": "dft", "energy_above_hull_meV_per_atom": 0, "band_gap_eV": 4.3, "magnetic_order": "none"}, "notes_on_the_results": {"notes": ["With 2% less and more volume (steps of 0.02 in ln V), and the shape and atoms relaxed, the pressure changes by +0.31 and −0.27 GPa, which is a bulk modulus of 14.4 GPa. Each 1% of volume changes a by 0.20%, b by 0.30% and c by 0.49%.", "The r²SCAN+rVV10 gap changes by +10 meV when squeezed and by −10 meV when stretched, so dE/d ln V is −0.50 eV and dE/dP is 34.8 meV per GPa.", "The gap stays direct, so the least direct gap has nearly the same slope.", "Its elastic constants didn't settle whether the structure is mechanically stable, and these results are for it with its symmetry kept.", "A slope of under 1 eV in the volume is within the method's error, so even its sign is unsure.", "The remaining notes are on the crystal's structure and ground state.", "The crystal's relaxation began in space group Pna2_1 with 28 atoms in the primitive cell, and ended within 0.03 Å of the higher symmetry of space group Pnma."]}, "run_times": {"this_property": ["r²SCAN+rVV10 relaxation in a fixed cell, 6 runs (28 atoms, 54 k-points): from 25 s (1 step) to 87 s (4 steps) on 16 vCPUs, summing to 5.2 min.", "r²SCAN+rVV10 single point with band energies, 3 runs (28 atoms, 12 k-points, bands at 20 k-points): 19 to 30 s each on 16 vCPUs, summing to 77 s.", "Together these used 1.7 vCPU-hours."]}}